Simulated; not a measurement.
{"subject": "A step of wet etching: the Si–Si bond of Si(SiH₃)F₂–SiH₃, attacked in water by water, helped by H₃PO₄, with 3 further water molecules", "context": "The cluster is a free molecule that stands for one site of silicon, with no lattice to hold it. The etchant is met in hot phosphoric acid. Clusters and etchants are crossed systematically, so this needn't be a workable etch, and one step's rate isn't a film's etch rate.", "cluster_smiles": "F[Si:1](F)([SiH3])[SiH3:2]", "etchant_smiles": "[OH2:3].OP(O)(O)=O", "numbered_atoms": "1 is the centre, 2 leaves it, and 3 or an atom like it attacks. Protons on N, O, S and halogens are free to move, so the names are of the starting forms.", "total_charge": 0, "method": {"search": "A learned potential (OrbMol-v2), with a correction for the solvent that we fitted to DFT, searched at random for the complexes, intermediates and saddles, with protons passing directly or by way of the other molecules. It kept only paths on which the named etchant breaks the named bond, though a water may bind the centre too, and which leave the cluster's other bonds whole. So an attack by another of the molecules, on another bond or on a capping group may be faster. Most of that search ran on a quicker network that we taught to copy the potential, which then refined the lowest. All structures are closed shells, so no path by way of radicals, or of the solid's own electrons and holes, was searched.", "structures_and_vibrations": "B3LYP-D4 in PySCF, in a C-PCM continuum of water with SMD's radii (but at least 2 Å for metals), then converged the lowest candidates, followed each saddle downhill to both its ends by relaxations in short steps, and gave the vibrations, by differences of its forces. Its basis is def2-SVP on H to F, and def2-TZVP on heavier atoms without the main groups' f functions, with diffuse functions on N, chalcogens and halogens. Every structure, vibration and energy here is from DFT or beyond. ", "energies": "Final energies are single points by PySCF, in the def2-TZVPD basis with density fitting, in SMD's continuum of water at 25 °C, with SMD18's radii for Br and I and at least 2 Å for each metal. Elements past Kr have def2's scalar-relativistic core potentials, and there is no other relativity, no spin–orbit coupling and no counterpoise correction. The second continuum is C-PCM, with 1.2 times the van der Waals radii (1.32 Å for H, and at least 2.4 Å for metals) and no surface tensions. The values in a vacuum are on the same structures. There most ions with two or more negative charges don't bind their last electrons, which only the basis holds in. CCSD(T) is a composite estimate of its basis limit in a vacuum, with ωB97M-V's solvation energy added: Hartree–Fock in quadruple zeta, MP2's correlation extrapolated from triple and quadruple zeta (both by PySCF), and Psi4's DLPNO-CCSD(T) less its local MP2 in triple zeta, with its normal cut-offs, but for a tight one on pairs and looser ones on triples. The bases are jun-cc-pV(n+d)Z for H, B to F and Al to Cl, cc-pwCVnZ for the d block, and aug-cc-pwCVnZ less its highest diffuse shell for the heavier p block, with core potentials from Cu on. The d block's outer cores and the heavier p block's d shells are correlated, and other cores are frozen. On 14 small reactions of ours, the local approximation was 0.014 eV (0.6% of their mean size) from canonical CCSD(T) on average, and at most 0.04 eV (3%), and bound every complex a little too weakly.", "charges_and_bond_orders": "Charges, Wiberg's bond orders (both in intrinsic atomic orbitals) and frontier levels are ωB97M-V's in SMD. Atoms are numbered by their lines in that point's own structure, and angles are in degrees.", "free_energies": "A free energy adds to each method's energy the zero-point and thermal terms of a rigid rotor and harmonic oscillator, with Grimme's free-rotor entropy for soft modes, at 1 mol/L. Each state is the lowest arrangement that was found for it, with no symmetry number or entropy of conformers, so values are for one bond. Changes of conformer and of hydrogen bonds, the moves of protons away from an intermediate's centre or within the reactants' and products' complexes, and a metal's uptake of water are all taken to be fast.", "barriers_and_rates": "The barrier is the largest rise in free energy along the path, from the separate reactants, their complex, or any intermediate that is reached before that rise's top. B3LYP-D4, with estimated thermal terms, judges which minima off the path are so reached. But where such a minimum seemed deep enough to raise the barrier, and its way in lay within about 30 kJ/mol of that top, ωB97M-V at 25 °C settles it for all methods. Every method's barrier is along the path that is lowest by ωB97M-V, which needn't be its own lowest. Rates are Eyring's, with no tunnelling or recrossing. The continuum is that of pure water at 25 °C at every temperature, which is a rough stand-in for a hot or concentrated bath, and its own entropy is counted in the energy. Bringing molecules together costs a gas's entropy here, so a barrier from the separate reactants probably grows too fast with temperature, by roughly 15 kJ/mol in 100 K, and these rates give no reliable activation energy."}, "known_errors": "These calculations missed their check against measurements, in every method. On 31 measured rates of molecules in water, ωB97M-V's barriers are 13 kJ/mol (17%) off on average, which is over a hundredfold in rate. It orders 49 of 53 clearly different pairs of molecules' rates rightly, but its differences are about as far off as the measured ones are large. Against 19 etch rates of Si, Ge and their compounds, each taken as one site's barrier, it's 27 kJ/mol (30%) off, and orders only 16 of 21 clear pairs rightly, so it doesn't predict selectivities. Its 22 activation energies are 30 kJ/mol (51%) too low on average. No molecule tested an oxidation, fluoride's attack on Si, or any bond of Si or Ge but Si–O, and nothing tested HfO₂, ZrO₂, a low-k film or any III–V compound but AlN. For Si–Si and Si–H bonds, ωB97M-V's barriers are 4 kJ/mol (5%) off on average against five etch rates of silicon, in baths with no oxidant. Water's own path also runs in such a bath, so a barrier above water's doesn't mean that this etchant slows the step. In our own tests, three new searches in place of the one, with an earlier and less thorough way of following them up, moved 102 barriers by 4 kJ/mol (6%) on average, 13 of them by over 10, and by at most 26. Converging and vibrating the structures again in a triple-zeta basis on every atom moved 21 smaller cases' barriers by 1.2 kJ/mol (1.4%) on average, and by at most 4. The forces leave out the grid's response. Adding it, on a finer grid, moved 34 structures' free energies by 0.3 kJ/mol on average (0.4% of a typical barrier), and by at most 3.", "separate_reactants": {"about": "The zero of every level is the cluster alone at 1 mol/L, and the etchant together with its waters at 1 mol/L, each in the continuum.", "cluster": {"centre": "Si2", "centre's_charge": 1.17, "centre's_neighbours": [{"atoms": "Si2–Si5", "group": "SiH₃, which leaves", "length_ang": 2.356, "bond_order": 0.94, "charge": 0.35}, {"atoms": "Si2–F1", "group": "F", "length_ang": 1.63, "bond_order": 0.62, "charge": -0.58, "hydrogen_bonds_accepted": 0, "angle_from_the_leaving_atom": 108}, {"atoms": "Si2–F3", "group": "F", "length_ang": 1.63, "bond_order": 0.62, "charge": -0.58, "hydrogen_bonds_accepted": 0, "angle_from_the_leaving_atom": 108}, {"atoms": "Si2–Si4", "group": "SiH₃", "length_ang": 2.356, "bond_order": 0.94, "charge": 0.35, "angle_from_the_leaving_atom": 120}], "highest_filled_eV": -9.652, "lowest_empty_eV": 0.825}, "etchant_with_its_waters": {"molecules": "H₃PO₄ + 4 H₂O", "highest_filled_eV": -11.133}}, "mechanism": "associative: the centre takes a new group, and the bond breaks afterwards", "lowest_path_found": [{"point": "the reactants' complex", "molecules": "Si₃H₆F₂ + H₃PO₄ + 4 H₂O", "free_energy_at_25_C_kJ_per_mol": {"ωB97M-V": 16.3, "PBE0-D3(BJ)": 16.4, "r²SCAN-D4": 16.5, "LC-ωPBE-D3(BJ)": 15.1, "ωB97M-V in C-PCM": 16.0}, "energy_without_thermal_terms_by_ωB97M-V_kJ_per_mol": -43.1, "centre": "Si2", "centre's_charge": 1.14, "centre's_neighbours": [{"atoms": "Si2–Si5", "group": "SiH₃, which leaves", "length_ang": 2.349, "bond_order": 0.94, "charge": 0.37}, {"atoms": "Si2–F1", "group": "F", "length_ang": 1.644, "bond_order": 0.59, "charge": -0.6, "hydrogen_bonds_accepted": 0, "angle_from_the_leaving_atom": 106}, {"atoms": "Si2–F3", "group": "F", "length_ang": 1.648, "bond_order": 0.59, "charge": -0.58, "hydrogen_bonds_accepted": 1, "angle_from_the_leaving_atom": 110}, {"atoms": "Si2–Si4", "group": "SiH₃", "length_ang": 2.35, "bond_order": 0.94, "charge": 0.36, "angle_from_the_leaving_atom": 123}]}, {"point": "saddle 1", "what": "Between the two ends of its descents, Si2–O13 forms and H29 moves from O13 to O6.", "unstable_mode_per_cm": "654i", "that_mode_mostly_changes": ["O13–H29", "O6–H29"], "free_energy_at_25_C_kJ_per_mol": {"ωB97M-V": 58.3, "PBE0-D3(BJ)": 55.9, "r²SCAN-D4": 50.6, "LC-ωPBE-D3(BJ)": 55.2, "ωB97M-V in C-PCM": 66.4}, "energy_without_thermal_terms_by_ωB97M-V_kJ_per_mol": 4.5, "centre": "Si2", "centre's_charge": 1.12, "centre's_neighbours": [{"atoms": "Si2–Si5", "group": "SiH₃, which leaves", "length_ang": 2.35, "bond_order": 0.94, "charge": 0.35}, {"atoms": "Si2–F1", "group": "F", "length_ang": 1.696, "bond_order": 0.52, "charge": -0.63, "hydrogen_bonds_accepted": 0, "angle_from_the_leaving_atom": 97}, {"atoms": "Si2–F3", "group": "F", "length_ang": 1.673, "bond_order": 0.56, "charge": -0.56, "hydrogen_bonds_accepted": 2, "angle_from_the_leaving_atom": 115}, {"atoms": "Si2–Si4", "group": "SiH₃", "length_ang": 2.351, "bond_order": 0.94, "charge": 0.35, "angle_from_the_leaving_atom": 127}, {"atoms": "Si2–O13", "group": "OH₂", "length_ang": 2.097, "bond_order": 0.31, "charge": -0.75, "hydrogen_bonds_accepted": 1, "angle_from_the_leaving_atom": 87}], "other_changing_bonds": [{"atoms": "O6–H29", "length_ang": 1.212, "bond_order": 0.42}, {"atoms": "O13–H29", "length_ang": 1.209, "bond_order": 0.43}]}, {"point": "intermediate 1", "what": "an adduct", "molecules": "Si₃H₇OF₂⁻ + H₃PO₄ + H₃O⁺ + 2 H₂O", "free_energy_at_25_C_kJ_per_mol": {"ωB97M-V": 38.4, "PBE0-D3(BJ)": 36.3, "r²SCAN-D4": 33.1, "LC-ωPBE-D3(BJ)": 36.6, "ωB97M-V in C-PCM": 46.1}, "energy_without_thermal_terms_by_ωB97M-V_kJ_per_mol": -29.1, "centre": "Si2", "centre's_charge": 1.15, "centre's_neighbours": [{"atoms": "Si2–Si5", "group": "SiH₃, which leaves", "length_ang": 2.352, "bond_order": 0.92, "charge": 0.32}, {"atoms": "Si2–F1", "group": "F", "length_ang": 1.728, "bond_order": 0.48, "charge": -0.65, "hydrogen_bonds_accepted": 0, "angle_from_the_leaving_atom": 96}, {"atoms": "Si2–F3", "group": "F", "length_ang": 1.885, "bond_order": 0.33, "charge": -0.6, "hydrogen_bonds_accepted": 2, "angle_from_the_leaving_atom": 86}, {"atoms": "Si2–Si4", "group": "SiH₃", "length_ang": 2.356, "bond_order": 0.92, "charge": 0.31, "angle_from_the_leaving_atom": 123}, {"atoms": "Si2–O12", "group": "OH", "length_ang": 1.707, "bond_order": 0.66, "charge": -0.84, "hydrogen_bonds_accepted": 1, "angle_from_the_leaving_atom": 118}]}, {"point": "saddle 2", "what": "Between the two ends of its descents, Si2–Si5 breaks, H23 moves from O7 to O14 and H31 moves from O14 to Si5.", "unstable_mode_per_cm": "102i", "that_mode_mostly_changes": ["Si5–H31", "Si2–Si5"], "free_energy_at_25_C_kJ_per_mol": {"ωB97M-V": 85.2, "PBE0-D3(BJ)": 84.8, "r²SCAN-D4": 80.8, "LC-ωPBE-D3(BJ)": 98.8, "ωB97M-V in C-PCM": 89.8}, "energy_without_thermal_terms_by_ωB97M-V_kJ_per_mol": 36.5, "centre": "Si2", "centre's_charge": 1.57, "centre's_neighbours": [{"atoms": "Si2–Si5", "group": "SiH₃, which leaves", "length_ang": 3.416, "bond_order": 0.15, "charge": -0.25}, {"atoms": "Si2–F1", "group": "F", "length_ang": 1.639, "bond_order": 0.58, "charge": -0.58, "hydrogen_bonds_accepted": 1, "angle_from_the_leaving_atom": 170}, {"atoms": "Si2–F3", "group": "F", "length_ang": 1.615, "bond_order": 0.63, "charge": -0.58, "hydrogen_bonds_accepted": 0, "angle_from_the_leaving_atom": 86}, {"atoms": "Si2–Si4", "group": "SiH₃", "length_ang": 2.331, "bond_order": 0.93, "charge": 0.34, "angle_from_the_leaving_atom": 76}, {"atoms": "Si2–O14", "group": "OH", "length_ang": 1.652, "bond_order": 0.71, "charge": -0.86, "hydrogen_bonds_accepted": 1, "angle_from_the_leaving_atom": 72}], "other_changing_bonds": [{"atoms": "Si5–H31", "length_ang": 2.439, "bond_order": 0.1}]}, {"point": "the products' complex", "molecules": "Si₂H₄OF₂ + H₃PO₄ + SiH₄ + 3 H₂O", "free_energy_at_25_C_kJ_per_mol": {"ωB97M-V": -99.9, "PBE0-D3(BJ)": -77.9, "r²SCAN-D4": -92.7, "LC-ωPBE-D3(BJ)": -89.8, "ωB97M-V in C-PCM": -96.4}, "energy_without_thermal_terms_by_ωB97M-V_kJ_per_mol": -149.0, "centre": "Si2", "centre's_charge": 1.62, "centre's_neighbours": [{"atoms": "Si2–Si5", "group": "SiH₄, which leaves", "length_ang": 6.032, "bond_order": 0, "charge": 0.56}, {"atoms": "Si2–F1", "group": "F", "length_ang": 1.618, "bond_order": 0.62, "charge": -0.59, "hydrogen_bonds_accepted": 0}, {"atoms": "Si2–F3", "group": "F", "length_ang": 1.619, "bond_order": 0.62, "charge": -0.59, "hydrogen_bonds_accepted": 0}, {"atoms": "Si2–Si4", "group": "SiH₃", "length_ang": 2.337, "bond_order": 0.92, "charge": 0.33}, {"atoms": "Si2–O14", "group": "OH", "length_ang": 1.623, "bond_order": 0.8, "charge": -0.91, "hydrogen_bonds_accepted": 1}]}], "barrier": {"at_25_C_kJ_per_mol": {"ωB97M-V": 85.2, "PBE0-D3(BJ)": 84.8, "r²SCAN-D4": 80.8, "LC-ωPBE-D3(BJ)": 98.8, "ωB97M-V in C-PCM": 89.8}, "range_over_the_methods_kJ_per_mol": 18.0, "that_range_as_percent_of_ωB97M-V's_barrier": 21, "by_ωB97M-V_it_runs": "from the separate reactants to saddle 2", "its_parts_by_ωB97M-V_kJ_per_mol": {"energy_in_a_vacuum": 35.3, "the_continuum": 1.2, "zero_point_energy": -6.0, "thermal_enthalpy": -0.5, "minus_T_times_entropy": 55.2}, "the_same_rise_by_the_structures'_B3LYP-D4_kJ_per_mol": 102.4}, "rates": [{"celsius": 25, "barrier_by_ωB97M-V_kJ_per_mol": 85.2, "log10_of_the_rate_per_second_with_1_mol_per_L_of_etchant": {"ωB97M-V": -2.1, "PBE0-D3(BJ)": -2.1, "r²SCAN-D4": -1.4, "LC-ωPBE-D3(BJ)": -4.5, "ωB97M-V in C-PCM": -2.9}, "log10_of_the_dilute_rate_constant_from_the_separate_reactants_by_ωB97M-V_L_per_mol_s": -2.1}, {"celsius": 80, "barrier_by_ωB97M-V_kJ_per_mol": 95.8, "log10_of_the_rate_per_second_with_1_mol_per_L_of_etchant": {"ωB97M-V": -1.3, "PBE0-D3(BJ)": -1.2, "r²SCAN-D4": -0.7, "LC-ωPBE-D3(BJ)": -3.3, "ωB97M-V in C-PCM": -2.0}}, {"celsius": 160, "barrier_by_ωB97M-V_kJ_per_mol": 111.3, "log10_of_the_rate_per_second_with_1_mol_per_L_of_etchant": {"ωB97M-V": -0.5, "PBE0-D3(BJ)": -0.4, "r²SCAN-D4": 0.1, "LC-ωPBE-D3(BJ)": -2.1, "ωB97M-V in C-PCM": -1.0}}], "net_reaction": {"about": "That bond's reaction with the neutral reagent, between separate molecules in the continuum with no explicit water, each at 1 mol/L but for water, which is pure. Against eight measured equilibria, ωB97M-V's net reactions are 28 kJ/mol (109%) too favourable for the four in which HF replaces a borate's OH, and 6 (47%) off on average for the rest.", "smiles": "F[Si](F)([SiH3])[SiH3] + O >> O[Si](F)(F)[SiH3] + [SiH4]", "free_energy_at_25_C_kJ_per_mol": {"ωB97M-V": -133.8, "PBE0-D3(BJ)": -112.8, "r²SCAN-D4": -127.5, "LC-ωPBE-D3(BJ)": -120.1, "CCSD(T)": -129.5, "ωB97M-V in C-PCM": -138.4}, "energy_without_thermal_terms_by_ωB97M-V_kJ_per_mol": -118.2}, "other_saddles_or_held_points": {"about": "These are the structures' own B3LYP-D4 energies, with no thermal terms, above the reactants' complex. None is on the paths above.", "list": [{"between": ["the products' complex", "an intermediate with the bond broken and a new group on the centre"], "is_a_saddle": true, "energy_kJ_per_mol": 81.7, "changing_bonds_ang": ["Si–H 1.98", "O–H 1.03", "O–H 1.52", "O–H 1.14"]}, {"between": ["intermediate 1", "an intermediate with the bond broken and a new group on the centre"], "is_a_saddle": true, "energy_kJ_per_mol": 95.2, "changing_bonds_ang": ["Si–Si 3.29"]}, {"between": ["the reactants' complex", "the products' complex"], "is_a_saddle": true, "energy_kJ_per_mol": 102.4, "changing_bonds_ang": ["Si–Si 3.12", "O–H 1.07", "O–H 1.39"]}]}, "starts_in_the_search": 8582, "series": ["Si–SiH₃, with F or SiH₃ on the centre, in which what changes is the number of SiH₃ groups on the centre", "Si(SiH₃)–SiH₃, with H or F on the centre, in which what changes is the number of F groups on the centre", "Si(SiH₃)–SiH₃, with OH or F on the centre, in which what changes is the number of F groups on the centre", "MF₂ with two M′H₃ groups, one of which leaves, in which what changes is the elements M and M′", "Si(SiH₃)F₂–SiH₃ with each etchant"], "structures_ang": {"the separate cluster": ["F 0.910 0.989 1.767", "Si 0.670 0.075 0.439", "F 2.112 -0.649 0.212", "Si 0.292 1.518 -1.384", "Si -0.909 -1.588 0.980", "H 1.452 2.432 -1.536", "H -0.944 2.298 -1.127", "H 0.124 0.700 -2.611", "H -2.196 -0.929 1.316", "H -0.420 -2.374 2.141", "H -1.090 -2.474 -0.197"], "the reactants' complex": ["F 0.490 -2.540 -3.989", "Si 0.544 -1.614 -2.632", "F 1.021 -0.187 -3.304", "Si 2.288 -2.478 -1.314", "Si -1.675 -1.450 -1.880", "O -0.109 -1.409 1.870", "O 1.856 1.648 0.915", "P 1.073 1.279 -0.378", "O -0.090 2.300 -0.582", "O 2.134 1.624 -1.499", "O 0.624 -0.146 -0.443", "O -2.323 1.883 0.557", "O 0.542 2.450 2.928", "O -1.497 0.676 2.827", "H 1.742 -2.972 -0.027", "H 3.308 -1.430 -1.068", "H 2.936 -3.618 -2.018", "H -2.110 -0.033 -1.861", "H -1.783 -2.035 -0.522", "H -2.572 -2.211 -2.792", "H 1.949 1.173 -2.347", "H 0.174 -0.999 1.017", "H 1.308 1.993 1.727", "H -0.996 2.095 -0.126", "H -2.063 0.448 3.580", "H -0.664 -2.160 1.610", "H -2.873 1.279 0.034", "H -0.249 1.852 2.983", "H 0.186 3.340 2.781", "H -2.132 1.405 1.406", "H -1.040 -0.164 2.545"], "saddle 1": ["F -0.828 3.479 0.710", "Si -1.025 1.894 0.138", "F 0.491 1.462 0.695", "Si -1.125 2.514 -2.127", "Si -2.819 1.309 1.540", "O -0.576 -1.785 1.208", "O 2.394 -0.323 -0.066", "P 2.297 -0.943 -1.515", "O 2.575 -2.396 -1.480", "O 3.390 -0.255 -2.431", "O 0.929 -0.499 -2.119", "O 0.828 -0.370 2.997", "O -1.005 -0.109 -0.485", "O 0.868 -3.755 0.182", "H -1.716 1.458 -2.988", "H 0.256 2.798 -2.605", "H -1.930 3.756 -2.274", "H -3.486 2.510 2.107", "H -2.319 0.471 2.663", "H -3.824 0.517 0.783", "H -0.009 -2.527 0.837", "H 0.336 -0.200 3.815", "H 1.766 0.402 0.151", "H 1.535 -3.332 -0.413", "H 3.288 0.705 -2.560", "H -1.820 -0.371 -0.945", "H 0.845 0.485 2.536", "H 0.135 -0.391 -1.476", "H -0.795 -0.957 0.350", "H 1.386 -4.220 0.857", "H -0.043 -1.327 1.917"], "intermediate 1": ["F -3.712 0.989 0.561", "Si -1.998 0.969 0.345", "F -0.126 0.849 0.154", "Si -2.117 1.279 -1.987", "Si -1.548 2.709 1.862", "O 1.693 0.181 -1.693", "O 1.625 0.074 1.890", "P 2.527 -1.131 1.442", "O 1.798 -2.424 1.337", "O 3.628 -1.256 2.558", "O 3.298 -0.710 0.146", "O -1.890 -0.637 0.914", "O 0.249 -2.046 -2.389", "O -0.416 -2.538 0.028", "H -0.983 2.090 -2.511", "H -3.380 1.947 -2.408", "H -2.065 -0.041 -2.681", "H -0.614 2.248 2.929", "H -2.762 3.257 2.530", "H -0.880 3.840 1.158", "H 0.999 0.596 -1.130", "H 2.013 0.874 -2.292", "H 0.915 0.362 1.244", "H 0.457 -2.517 0.554", "H 4.214 -0.486 2.671", "H -0.522 -1.779 -2.915", "H -2.748 -1.004 1.181", "H 0.794 -1.228 -2.294", "H 2.724 -0.353 -0.616", "H -0.181 -2.348 -0.959", "H -0.996 -1.765 0.371"], "saddle 2": ["F 2.171 2.233 0.506", "Si 1.311 1.879 -0.844", "F 1.573 3.209 -1.723", "Si 2.286 -0.010 -1.802", "Si -0.879 0.948 -3.294", "O -3.235 -2.009 1.029", "O -0.862 0.736 1.997", "P -0.201 -0.666 2.144", "O 0.399 -1.094 0.792", "O 0.890 -0.667 3.224", "O -1.269 -1.653 2.673", "O -1.237 -1.848 -0.912", "O 2.833 0.899 2.924", "O -0.215 1.919 -0.213", "H 3.372 -0.507 -0.915", "H 1.292 -1.079 -2.024", "H 2.876 0.413 -3.095", "H 0.068 0.606 -4.431", "H -1.590 -0.406 -3.232", "H -1.935 1.688 -4.099", "H -3.915 -1.316 1.085", "H -3.713 -2.850 1.116", "H -0.636 1.244 1.149", "H -0.284 -1.386 0.019", "H 1.695 -0.005 3.114", "H -2.078 -1.889 -0.403", "H -1.381 -1.220 -1.648", "H 2.668 1.420 2.115", "H 2.894 1.549 3.643", "H -2.079 -1.806 2.070", "H -0.821 1.669 -0.964"], "the products' complex": ["F 0.775 -3.098 0.740", "Si 1.547 -2.077 1.730", "F 2.427 -3.097 2.628", "Si 2.944 -0.628 0.542", "Si 1.416 3.211 -1.168", "O -2.228 -2.361 2.261", "O -0.074 -0.245 -0.089", "P -1.170 0.571 0.697", "O -0.637 0.859 2.057", "O -1.530 1.864 -0.091", "O -2.489 -0.287 0.690", "O -2.024 1.505 -2.573", "O -0.667 -0.919 -2.562", "O 0.479 -1.439 2.773", "H 2.736 -0.814 -0.912", "H 2.660 0.767 0.943", "H 4.352 -0.959 0.882", "H 1.269 1.888 -1.815", "H 0.328 4.114 -1.618", "H 2.723 3.799 -1.558", "H -2.444 -1.110 1.285", "H -2.824 -2.332 3.026", "H -0.295 -0.549 -1.021", "H 1.372 3.066 0.305", "H -1.774 1.746 -1.085", "H -1.609 0.623 -2.720", "H -2.967 1.383 -2.765", "H -1.177 -1.739 -2.668", "H 0.104 -1.016 -3.146", "H -1.333 -2.203 2.626", "H 0.108 -0.523 2.605"]}, "run_times": ["search by a learned potential (OrbMol-v2) plus a model of solvation (31 atoms): 736 s on 32 vCPUs (AMD EPYC).", "convergence of saddles, with the descents to their ends, by B3LYP-D4 in C-PCM water, in PySCF, 7 runs (31 atoms): 678 to 1,476 s each on 16 vCPUs (AMD EPYC, Intel Xeon).", "relaxation of the lowest candidates by B3LYP-D4 in C-PCM water, in PySCF, 3 runs (31 atoms): 558 to 809 s each on 16 vCPUs (AMD EPYC, Intel Xeon).", "vibrations by B3LYP-D4 in C-PCM water, in PySCF, 5 runs (31 atoms): 773 to 1,058 s each on 32 vCPUs (AMD EPYC, Intel Xeon).", "def2-TZVPD single points in PySCF, in four functionals in SMD water, and in ωB97M-V also in C-PCM and a vacuum, 9 runs (31 atoms): 668 to 1,521 s each on 8 vCPUs (AMD EPYC, Intel Xeon).", "search by a learned potential (OrbMol-v2) plus a model of solvation, 2 runs (11 to 20 atoms): 17 to 636 s each on 16 vCPUs (AMD EPYC, Intel Xeon).", "relaxation of the lowest candidates by B3LYP-D4 in C-PCM water, in PySCF, 4 runs (3 to 11 atoms): 15 to 61 s each on 4 vCPUs (AMD EPYC).", "vibrations by B3LYP-D4 in C-PCM water, in PySCF, 4 runs (3 to 11 atoms): 7 to 132 s each on 4 vCPUs (AMD EPYC).", "relaxation of the lowest candidates by B3LYP-D4 in C-PCM water, in PySCF (20 atoms): 182 s on 8 vCPUs (AMD EPYC).", "vibrations by B3LYP-D4 in C-PCM water, in PySCF (20 atoms): 343 s on 16 vCPUs (AMD EPYC).", "search by a learned potential (OrbMol-v2) plus a model of solvation, 3 runs (3 to 9 atoms): 10 to 184 s each on 4 vCPUs (AMD EPYC).", "def2-TZVPD single points in PySCF, in four functionals in SMD water, and in ωB97M-V also in C-PCM and a vacuum, 5 runs (3 to 20 atoms): 18 to 464 s each on 4 vCPUs (AMD EPYC, Intel Xeon)."]}